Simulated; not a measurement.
{"formula": "ScMgBi2", "space_group": "R3m", "property": "plasma frequency and Fermi velocity", "method": {"name": "r²SCAN+rVV10", "program": "The DFT code and BoltzTraP2 26.3.1", "known_error": "In our tests on 28 metals, its plasma frequencies missed the measured ones by 13% in the median and were mostly too high, most of all in the magnets Fe and FeSn, at 1.7 and 2.6 times the measured."}, "notes": ["BoltzTraP2 interpolated the bands from 1513 irreducible k-points. The sums over the Fermi surface are at 300 K, without spin–orbit coupling. The plasma frequency is Drude's, unscreened. All electrons are taken to have one mean free path λ, which isn't calculated. Correlations that make electrons heavier are left out."], "structure": {"cell": {"a": 4.399, "c": 19.93}, "sites": [["Sc", "3a", 0, 0, 0], ["Mg", "3a", 0, 0, 0.1701], ["Bi", "3a", 0, 0, 0.4136], ["Bi", "3a", 0, 0, 0.5877]], "relaxed_in": "r²SCAN+rVV10", "starting_structure": "a calculated one from the Alexandria database"}, "values": {"plasma_frequency_eV": 4.26, "rms_fermi_velocity_1e5_m_per_s": 6.2, "resistivity_times_mean_free_path_1e-16_ohm_m2": 19.4, "lowest_plasma_frequency_eV": 3.4, "highest_plasma_frequency_eV": 5.59, "resistivity_times_mean_free_path_along_best_axis_1e-16_ohm_m2": 12.5, "resistivity_times_mean_free_path_along_worst_axis_1e-16_ohm_m2": 26.6}, "ground_state": {"method": "r²SCAN+rVV10", "program": "dft", "energy_above_hull_meV_per_atom": 118, "magnetic_order": "none"}, "notes_on_the_results": {"notes": ["The plasma frequency is 3.40 eV in the ab plane and 5.59 along c, with a root mean square of 4.26. On their own k-mesh, these sums have 0.50 states per eV and atom at the Fermi level.", "The resistivity times λ is 26.6 × 10⁻¹⁶ Ω m² in the ab plane and 12.5 along c, with a harmonic mean of 19.4."]}, "run_times": {"this_property": ["r²SCAN+rVV10 single point with band energies, 2 runs (4 atoms, 450 k-points): 11 s (bands at 98 k-points) and 29 s (bands at 213 k-points) on 4 vCPUs.", "r²SCAN+rVV10 single point with band energies, 5 runs (4 atoms, 450 k-points): from 8 s (bands at 512 k-points) to 15 s (bands at 1,513 k-points) on 16 vCPUs (AMD EPYC), summing to 52 s.", "BoltzTraP2, band interpolation and Boltzmann transport, 4 runs (4 atoms, 3 bands): from 7 s (213 irreducible k-points) to 17 s (1,513 irreducible k-points) on 4 vCPUs (AMD EPYC), summing to 42 s.", "Together these used 19 vCPU-minutes."]}}